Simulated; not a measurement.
{"formula": "K6MgO4", "space_group": "P6_3mc", "property": "elastic stiffness", "method": {"name": "r²SCAN, from the stresses under strains of about 1% with the atoms relaxed, at 0 K", "program": "dft", "known_error": "In our tests of r²SCAN on semiconductors and insulators without moments, the bulk modulus was typically 6% from the measured one (167 crystals), and the shear modulus 4%, mostly too high (57)."}, "notes": ["The constants are the independent ones, in Voigt's notation, with x along a and y in the plane of a and b.", "The first three moduli are a polycrystal's, as Hill's means of Reuss's and Voigt's bounds, and they give the sound speeds and the Debye temperature. The hydrostatic bulk modulus is a single crystal's, in the limit of zero pressure. The minimum conductivity is Cahill's estimate of what vibrations alone would carry in the same solid fully disordered, at high temperature, and isn't the crystal's.", "An elastically stable crystal can still have unstable vibrations.", "The remaining notes are on the crystal's structure and ground state.", "The gap in r²SCAN is typically 20 to 30% too narrow, by our tests."], "values": {"bulk_modulus_GPa": 39.1, "shear_modulus_GPa": 20.2, "young_modulus_GPa": 51.8, "poisson_ratio": 0.28, "elastically_stable": true, "elastic_constants_GPa": {"C11": 63.3, "C12": 27.1, "C13": 25.2, "C33": 70.1, "C44": 21.9}, "density_g_per_cm3": 2.64, "hydrostatic_bulk_modulus_GPa": 39.1, "bulk_modulus_bounds_GPa": [39.1, 39.1], "shear_modulus_bounds_GPa": [20.2, 20.3], "universal_anisotropy_index": 0.04, "bulk_over_shear_modulus": 1.93, "young_moduli_along_x_y_z_GPa": [48.2, 48.2, 56.1], "linear_compressibilities_along_x_y_z_per_TPa": [8.86, 8.86, 7.89], "longitudinal_sound_speed_km_per_s": 5.0, "transverse_sound_speed_km_per_s": 2.77, "mean_sound_speed_km_per_s": 3.09, "debye_temperature_K": 348, "minimum_lattice_thermal_conductivity_W_per_m_K": 0.84}, "structure": {"cell": {"a": 8.451, "c": 6.571}, "sites": [["K", "6c", 0.1444, 0.8556, 0], ["K", "6c", 0.4645, 0.5355, 0.322], ["Mg", "2b", "1/3", "2/3", 0.717], ["O", "2b", "1/3", "2/3", 0.0219], ["O", "6c", 0.2016, 0.7984, 0.6172]], "relaxed_in": "r²SCAN", "starting_structure": "a calculated one from the Materials Project"}, "ground_state": {"method": "r²SCAN", "program": "dft", "energy_above_hull_meV_per_atom": 0, "magnetic_order": "none"}, "run_times": {"this_property": ["r²SCAN relaxation in a fixed cell for the elastic constants, 5 runs (22 atoms, 80 k-points): from 14 s (2 steps) to 38 s (4 steps) on 16 vCPUs (AMD EPYC), summing to 2.2 min."]}}